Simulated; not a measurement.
{"formula": "Y2RhIn3", "space_group": "Pmm2", "property": "electric field gradients and quadrupole couplings", "method": {"name": "r²SCAN", "program": "dft", "known_error": "In our tests on 74 crystals, 83 quadrupole couplings of various elements lay typically 10% from the measured ones, and within 25% four times in five, though small ones can be far off."}, "notes": ["The gradients are for atoms at rest. Vzz is the tensor's principal value of largest size. A coupling is the size of eQVzz/h, for the isotope's tabulated quadrupole moment Q (Stone, IAEA, INDC(NDS)-0833, 2021). A site's number counts its element's sites in the structure's order.", "Spin–orbit coupling is left out, which can move the gradients at and beside In. In our tests it moved some heavy elements' by next to nothing, and Bi's in Bi₂Se₃ by over half."], "caution": "Some of these results are doubtful; see the notes after them.", "structure": {"cell": {"a": 3.637, "b": 4.759, "c": 8.288}, "sites": [["Y", "1a", 0, 0, 0], ["Y", "1b", 0, 0.5, 0.4273], ["Rh", "1c", 0.5, 0, 0.2793], ["In", "1c", 0.5, 0, 0.6038], ["In", "1d", 0.5, 0.5, 0.1279], ["In", "1d", 0.5, 0.5, 0.7883]], "relaxed_in": "r²SCAN", "starting_structure": "a calculated one from the Alexandria database"}, "values": {"sites": {"Y1": {"Vzz_1e21_V_per_m2": -4.11, "asymmetry": 0.57}, "Y2": {"Vzz_1e21_V_per_m2": 4.06, "asymmetry": 0.1}, "Rh": {"Vzz_1e21_V_per_m2": 11.0, "asymmetry": 0.4}, "In1": {"Vzz_1e21_V_per_m2": 14.6, "asymmetry": 0.42, "Vzz_axis": "along a", "isotope": "115In", "quadrupole_coupling_size_MHz": 273, "highest_NQR_line_MHz": 44.9}, "In2": {"Vzz_1e21_V_per_m2": -18.5, "asymmetry": 0.85, "Vzz_axis": "along b", "isotope": "115In", "quadrupole_coupling_size_MHz": 346, "highest_NQR_line_MHz": 54.1}, "In3": {"Vzz_1e21_V_per_m2": 11.6, "asymmetry": 0.22, "Vzz_axis": "along a", "isotope": "115In", "quadrupole_coupling_size_MHz": 217, "highest_NQR_line_MHz": 36.1}}}, "ground_state": {"method": "r²SCAN", "program": "dft", "energy_above_hull_meV_per_atom": 114, "magnetic_order": "none"}, "notes_on_the_results": {"notes": ["By Löwdin's projections, In1's p orbital along the axis of Vzz holds 0.67 electrons, and the two across it 0.81 each on average; In2's p orbital along the axis of Vzz holds 0.93 electrons, and the two across it 0.75 each on average; In3's p orbital along the axis of Vzz holds 0.70 electrons, and the two across it 0.79 each on average. These counts move charge from anions to cations, so they compare only between sites with like neighbours, and to about 0.03 electron. In our tests an imbalance of under 0.2 electron followed the gradient poorly.", "At Y1, Y2 and Rh, a coarser mesh of k-points may change the gradient by up to a quarter, or by 0.04 × 10²¹ V/m² where it is small.", "Where the asymmetry is near 1, Vzz's sign and axis say little."]}, "run_times": {"this_property": ["r²SCAN single point with electric field gradients (6 atoms, 2,688 k-points): 38 s on 16 vCPUs (Intel Xeon).", "r²SCAN single point with electric field gradients (6 atoms, 1,300 k-points): 47 s on 4 vCPUs (AMD EPYC).", "r²SCAN single point (6 atoms, 630 k-points): 30 s on 4 vCPUs (AMD EPYC).", "Together these used 15 vCPU-minutes."]}}